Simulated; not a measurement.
{"formula": "Ba2InO", "space_group": "Cmcm", "property": "orbital make-up of the electronic states", "method": {"name": "r²SCAN+rVV10, with Löwdin's projections of the states", "program": "our DFT code", "known_error": "In our tests on 61 crystals, our DFT code and VASP agreed within 0.05 eV on a centre and 1 point on a share nine times in ten, but another choice of orbitals often changes a share by 10 to 60% of itself, and typically moves a centre by 0.1 eV, or by 0.3 for an early metal's d and 0.7 for a metal's p."}, "notes": ["Our DFT code projects the states on free atoms' orbitals, made orthogonal by Löwdin's method, and our own script averages over energy, so counts and shares are approximate.", "A shell's centre is the mean energy of the middle 80% of its filled states, over all its element's atoms, and its marks are the means around their 10% and 90% points. Its count includes its share of the bonds, so a formally empty shell has one too.", "What a shell has below the lowest energy that is counted, as in the 2s bands of N, O and F, is left out, so its count can be short.", "Energies are from the Fermi level, and states are counted down to −12 eV, or −17 for Ba 5p and In 5s. A shell may have gaps between its marks, so its centre is a mean and needn't be a level. Weight in a distant band can pull a mark far out, and the centre too.", "Densities of states are of both spins, and are converged to about 5%, except beside narrow peaks and in dips. Those at the Fermi level are averaged over about 0.1 eV, so beside a steep edge they take in its tail.", "The rest of the states lies in shells that aren't named, such as most elements' outer s, or in no orbital, as between the atoms. Most metals' empty p shells aren't projected on, so their neighbours' counts and shares take in part of that weight.", "The empty d shell of Ba is projected on for the shares, and not for the counts.", "The d shell of Ba is wide enough to take in part of the neighbours' states, so its weight at the Fermi level can be too high.", "These states are calculated without spin–orbit coupling, which would split Ba 5p and In 5p."], "structure": {"cell": {"a": 4.02, "b": 21.277, "c": 5.376}, "sites": [["Ba", "4c", 0, 0.1053, 0.25], ["Ba", "4c", 0, 0.2891, 0.25], ["In", "4c", 0, 0.4596, 0.25], ["O", "4c", 0, 0.7093, 0.25]], "relaxed_in": "r²SCAN+rVV10", "starting_structure": "a calculated one from the Alexandria database"}, "values": {"filled_shells": {"Ba 5p": {"electrons_per_atom": 5.9, "centre_eV": -14.15, "lower_mark_eV": -14.7, "upper_mark_eV": -13.7}, "In 5s": {"electrons_per_atom": 1.5, "centre_eV": -5.12, "lower_mark_eV": -6.5, "upper_mark_eV": -3.1}, "In 5p": {"electrons_per_atom": 2.5, "centre_eV": -1.28, "lower_mark_eV": -4.2, "upper_mark_eV": -0.4}, "O 2p": {"electrons_per_atom": 5.3, "centre_eV": -4.03, "lower_mark_eV": -4.4, "upper_mark_eV": -3.5}}, "states_at_the_fermi_level_per_eV_per_atom": 0.31, "mean_states_per_eV_per_atom_in_ranges_from_the_fermi_level": {"−1.5 to 0 eV": 0.43, "−0.3 to 0 eV": 0.29, "0 to 0.3 eV": 0.43, "0 to 1.5 eV": 0.67}, "shares_at_the_fermi_level_percent": {"Ba 5d": 67, "In 5p": 24, "In 5s": 2, "O 2p": 1, "the rest": 6}, "states_at_the_fermi_level_per_eV_per_atom_of_its_element": {"Ba 5d": 0.42, "In 5s": 0.025, "In 5p": 0.3, "O 2p": 0.017}}, "ground_state": {"method": "r²SCAN+rVV10", "program": "our DFT code", "energy_above_hull_meV_per_atom": 96, "magnetic_order": "none"}, "notes_on_the_results": {"notes": ["Within 1.5 eV of the Fermi level the density of states, per eV and atom and averaged over about 0.1 eV, is highest (1.11) at +0.90 eV. Within 1.5 eV of the Fermi level it is lowest (0.25) at −0.45 eV."]}, "run_times": {"this_property": ["Our DFT code, r²SCAN+rVV10 single point with density of states, 2 runs (8 atoms, 567 k-points, 3,468-point k-mesh for the density of states): 47 to 52 s each on 16 vCPUs (AMD EPYC).", "Of these, the runs added for the analysis of the shells (methods run: r²SCAN+rVV10) used 13 vCPU-minutes.", "Of these, the runs added for the analysis of the Fermi level (methods run: r²SCAN+rVV10) used 14 vCPU-minutes.", "A calculation may also rest on runs that weren't added for it."]}}